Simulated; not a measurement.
{"formula": "Cu2O3", "space_group": "R-3c", "property": "refractive index and optical absorption", "method": {"name": "r²SCAN by independent particles, moved to HSE06's gap, without excitons, local fields, phonons or spin–orbit coupling", "program": "dft", "known_error": "We have no test on magnets, and in our tests on 54 other crystals with direct gaps over 1.2 eV, it missed the refractive index measured below the gap by 3% on average."}, "notes": ["The onsets share the error of HSE06's gap. In our tests on nine magnetic oxides of copper, HSE06's gap was always wider than the measured one, by 1.4 eV on average.", "Coordinates of k are in the reciprocal axes of the conventional cell.", "The remaining notes are on the crystal's structure and ground state.", "r²SCAN can choose the wrong magnetic order, or give one to a crystal that really has none."], "caution": "Some of these results are doubtful; see the notes after them.", "structure": {"cell": {"a": 4.915, "c": 13.437}, "sites": [["Cu", "12c", 0, 0, 0.1521], ["O", "18e", 0.3055, 0, 0.25]], "relaxed_in": "r²SCAN", "starting_structure": "a calculated one from the Alexandria database"}, "values": {"refractive_index_at_long_wavelengths": 3.75, "electronic_permittivity": 14.1, "refractive_index_at_589_nm": 5.42, "refractive_index_at_589_nm_by_polarisation": {"across c": 5.57, "along c": 5.1}, "birefringence_at_long_wavelengths": 0.022, "birefringence_at_589_nm": 0.464, "abbe_number": null, "onset_of_direct_absorption_at_1_per_μm_eV": 2.22, "onset_above_band_gap_eV": 0.14, "onset_of_direct_absorption_at_10_per_μm_eV": 2.24, "direct_absorption_at_589_nm_per_μm": 0, "efficiency_of_an_ideal_solar_cell_0.5_μm_thick_by_direct_absorption_percent": 16.7}, "ground_state": {"method": "r²SCAN", "program": "dft", "energy_above_hull_meV_per_atom": 66, "magnetic_order": "antiferromagnetic"}, "notes_on_the_results": {"notes": ["Every transition is moved up by 1.51 eV, which makes the least direct gap 2.22 eV, as in HSE06. The band gap in HSE06 is 2.09 eV, and without phonons nothing is absorbed between the two.", "The transition across r²SCAN's least direct gap, at a point near k = (0.27, 0.12, 0.7), is weak: its Kane energy 2|p|²/m is 0.15 eV, as a mean over polarisations (0.23 across c and 0.00 along c). No transition at that point up to 3.0 eV higher has a mean Kane energy of 1 eV. But absorption is strong just above that gap, so the transition across the least direct gap doesn't describe the edge.", "The polarisations' onsets lie close together: their spread, from where one reaches 1 per μm to where all do, is 0.01 eV.", "Up to 9 eV, the mean ε₂, smoothed, has a peak of 39 at 3.0 eV.", "The mean index rises by 0.7955 from 656 to 486 nm, for an Abbe number of 5.6, which doesn't count, since the crystal absorbs at or near those wavelengths.", "Sunlight (AM1.5G) offers 12.8 mA/cm² above the band gap of 2.09 eV, of which a film 500 nm thick on a mirror, with no reflection at its front, absorbs 10.2 by direct transitions. With only the radiative loss of a perfect absorber with that gap, a film's efficiency would be 16.7%. That is as uncertain as the absorption near the edge.", "The shift exceeds the gap that it corrects, so the strength of the absorption near the edge is uncertain. Where that absorption is strong, the index is uncertain too, even at long wavelengths. In a magnet one shift for all transitions is crude, and those within an ion's own shell, which colour many such crystals, are missing.", "The remaining notes are on the crystal's structure and ground state.", "Without a U, the gap in r²SCAN of a compound with moments on an open d shell can be several times too narrow."]}, "run_times": {"this_property": ["HSE06 single point with band energies (10 atoms, 108 k-points, bands at 9 k-points, spin-polarised): 23 s on 16 vCPUs (AMD EPYC).", "r²SCAN single point with independent-particle optics, 2 runs (10 atoms, 432 k-points, spin-polarised): 56 s (1 k-point for the optics, 13 empty bands) and 6.4 min (25 empty bands) on 4 vCPUs (AMD EPYC).", "Together these used 35 vCPU-minutes."]}}